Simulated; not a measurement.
{"formula": "Cs2NbCl2F4", "space_group": "C2/m", "property": "magnetic ground state among collinear orders", "method": {"name": "r²SCAN+rVV10", "program": "dft", "known_error": "On insulators without a U in our tests, it told rightly whether a magnet has a net moment or is an antiferromagnet in 124 of 135, missed measured ordered moments by 0.4 μB on average, and gave an order to 9 of 22 that really have none. Its competing phases and elements may have used any of our builds. Put on one zero, their energies agreed within 0.13 meV per atom in nine of ten, but about one magnetic run in fifty ended in another state."}, "notes": ["The moments are spins alone, and a site's is that within a sphere whose radius is about 0.4 of its atom's shortest bond. That holds only a third to three quarters of a 4d or 5d ion's spin.", "Without a U, the gap in r²SCAN+rVV10 of a compound with moments on an open d shell can be several times too narrow."], "caution": "Some of these results are doubtful; see the notes after them.", "structure": {"cell": {"a": 12.262, "b": 6.675, "c": 5.136, "beta": 93.32}, "sites": [["Cs", "4i", 0.3597, 0, 0.309], ["Nb", "2a", 0, 0, 0], ["Cl", "4i", 0.1747, 0, 0.7844], ["F", "8j", 0.0569, 0.2207, 0.2217]], "relaxed_in": "r²SCAN+rVV10", "starting_structure": "a calculated one from the Alexandria database"}, "values": {"magnetic_order": "ferromagnetic", "kind_of_order_is_decided_in_this_method": false, "net_moment_μB_per_formula_unit": 1.0, "magnetisation_T": 0.056, "site_moments_μB": {"Nb": 0.46}, "list_of_orders": [{"order": "spins opposed in all of the Nb–Nb pairs at 5.14 Å, none at 6.68 Å and none at 6.98 Å", "energy_meV_per_magnetic_atom": 0.0}, {"order": "parallel spins", "energy_meV_per_magnetic_atom": 0}, {"order": "spins opposed in all of the Nb–Nb pairs at 5.14 Å, all at 6.68 Å and half at 6.98 Å", "energy_meV_per_magnetic_atom": 0.1}, {"order": "spins opposed in none of the Nb–Nb pairs at 5.14 Å, all at 6.68 Å and half at 6.98 Å", "energy_meV_per_magnetic_atom": 0.1}]}, "ground_state": {"method": "r²SCAN+rVV10", "program": "dft", "energy_above_hull_meV_per_atom": 35}, "notes_on_the_results": {"notes": ["By their coarse meshes of k-points, the list's energies can be several meV off.", "The lowest orders that were compared lie within 1 meV per magnetic atom of each other, so in this method the crystal would order only below about 10 K, if at all, unless other pairs of spins couple more strongly.", "The magnetic order is undecided, since the lowest states are too close to rank with confidence. One of them has opposed spins and no net moment, and the values are for another.", "This is the lowest state found from 16 collinear starts. The list's distances and energies, per Nb, are from rougher runs with fewer k-points, on one structure close to the final one. With the two compared states relaxed and with the full k-points, the best other state lies within 0.1 meV per Nb of it. In the rougher runs, an opposed order at +0.2 meV per Nb has a gap in r²SCAN+rVV10 that is 0.08 eV wider than parallel spins'. The list leaves out further states, from +0.2 up."]}}